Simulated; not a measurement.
{"formula": "LaRh2Si2", "space_group": "I4/mmm", "property": "surface energy and work function", "of": {"face": "(0 0 1)", "termination": "half a plane of La, with Si at 1.35 Å beneath it as cut"}, "method": {"name": "r²SCAN on a slab", "program": "dft", "known_error": "In our r²SCAN tests, work functions were 0.2 eV too low on average and up to 0.7 (37 faces of 16 crystals), and five elements' mean surface energies within 21% of measurement; compounds' are untested."}, "notes": ["The surface stress is rough: in our test on one face of a metal, it went from 0.8 to 1.9 N/m with the mesh and the thickness.", "The cut leaves half of one plane on each side, and a face that ends in a whole plane can have very different values.", "The cut breaks 23.6 La–Rh (3.31 Å) and 23.6 La–Si (3.21 Å) bonds per nm², for the two new faces together.", "The slab is bare and stoichiometric. A learned potential (PET-OMat) chose its cut and starting positions, from which r²SCAN relaxed it. A reconstruction may have been missed, and no other thickness was tried."], "values": {"surface_energy_J_per_m2": 1.43, "work_function_eV": 2.26, "tensile_surface_stress_averaged_over_directions_N_per_m": 1.1, "outer_atoms_move_out_from_slab_middle_A": {"La": -0.28}}, "structure": {"cell": {"a": 4.12, "c": 10.382}, "sites": [["La", "2a", 0, 0, 0], ["Rh", "4d", 0, 0.5, 0.25], ["Si", "4e", 0, 0, 0.3695]], "relaxed_in": "r²SCAN", "starting_structure": "a calculated one from the Materials Project", "slab": {"atoms": 30, "thickness_A": 15.6, "surface_cell": {"a": 4.12, "b": 8.24, "gamma": 90.0}}}, "ground_state": {"method": "r²SCAN", "program": "dft", "energy_above_hull_meV_per_atom": 0, "magnetic_order": "none"}, "notes_on_the_results": {"notes": ["Another cut of this face gives 1.36 J/m², as the mean of its two sides."]}, "run_times": {"this_property": ["The learned potential PET-OMat, first guess at the structure, which DFT may not use (5 atoms): 12 s on 4 vCPUs (AMD EPYC).", "The learned potential PET-OMat, screening and relaxations of candidate slabs, 3 runs (at most 112 atoms): from 26 s (1 face) to 91 s (13 faces) on 16 vCPUs, summing to 2.5 min.", "r²SCAN relaxation in a fixed cell, 5 runs (cell with vacuum): from 15 s (15 atoms, 81 k-points, 5 steps) to 90 s (40 atoms, 35 k-points, 7 steps) on 16 vCPUs (AMD EPYC), summing to 3.7 min.", "r²SCAN single point, 4 runs: from 30 s (5 atoms, 2,548 k-points) to 48 s (5 atoms, 2,450 k-points) on 4 vCPUs (AMD EPYC), summing to 2.6 min.", "r²SCAN single point, 6 runs: from 28 s (10 atoms, 1,274 k-points) to 70 s (40 atoms, 70 k-points, cell with vacuum) on 16 vCPUs (AMD EPYC), summing to 4.2 min.", "Together these used 2.9 vCPU-hours.", "These runs were for 5 cuts of its faces together."]}}